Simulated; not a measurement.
{"formula": "Ti(IO3)4", "space_group": "P-1", "property": "Seebeck coefficient against doping and temperature", "of": {"carriers": "holes"}, "method": {"name": "Boltzmann equation at a constant relaxation time, on r²SCAN's bands with spin–orbit coupling", "program": "The DFT code and BoltzTraP2 26.3.1", "known_error": "In our only tests with gaps over 1 eV in r²SCAN, on three oxides and TiCoSb, whose gaps reach 2.2 eV, it fell short of all 14 measured coefficients, typically by a third."}, "notes": ["BoltzTraP2 interpolated the bands from 212 k-points that symmetry leaves distinct, and misses further points near the edges by about 1 meV.", "Each mass is that of one parabolic band with as many holes and the same conductivity or Seebeck coefficient.", "The values without an axis are for grains of all orientations side by side. In so low a symmetry the axes are the conductivity's principal ones, which are found anew at each doping and temperature.", "While one sign of carrier conducts, the coefficient depends on how the relaxation time changes with energy, and not on its length. The second set of values has scattering in proportion to the density of states, which in doped crystals missed measurements by more, nearly always falling short, and sometimes had the wrong sign.", "Doping only moves the Fermi level in the static crystal's bands, which is crude at 10²¹ per cm³. Phonon drag and polarons are left out, and whether the crystal can be so doped or so heated isn't calculated.", "The remaining notes are on the crystal's structure and ground state.", "The gap in r²SCAN is typically 20 to 30% too narrow, by our tests."], "caution": "Some of these results are doubtful; see the notes after them.", "structure": {"cell": {"a": 5.38, "b": 6.813, "c": 7.521, "alpha": 89.91, "beta": 75.39, "gamma": 77.88}, "sites": [["Ti", "1a", 0, 0, 0], ["I", "2i", 0.0761, 0.3149, 0.3216], ["I", "2i", 0.4818, 0.2611, 0.7768], ["O", "2i", 0.0621, 0.738, 0.872], ["O", "2i", 0.1551, 0.4423, 0.6124], ["O", "2i", 0.262, 0.9036, 0.1304], ["O", "2i", 0.2751, 0.0743, 0.7991], ["O", "2i", 0.3389, 0.8005, 0.4557], ["O", "2i", 0.3483, 0.4045, 0.1828]], "relaxed_in": "r²SCAN", "starting_structure": "a calculated one from the Open Quantum Materials Database"}, "values": {"net_doping_per_cm3": [1e+18, 1e+19, 1e+20, 1e+21], "seebeck_coefficient_microvolt_per_K": {"300 K": [669, 471, 276, 101], "600 K": [747, 549, 351, 158], "900 K": [792, 594, 396, 201]}, "seebeck_coefficient_with_scattering_by_density_of_states_microvolt_per_K": {"300 K": [605, 408, 215, 52], "600 K": [693, 495, 298, 107], "900 K": [744, 546, 348, 152]}, "seebeck_coefficient_by_axis_microvolt_per_K": {"best conducting": {"300 K": [662, 464, 269, 94], "600 K": [738, 540, 342, 149], "900 K": [782, 583, 385, 189]}, "second": {"300 K": [675, 477, 282, 108], "600 K": [752, 554, 356, 163], "900 K": [797, 599, 401, 205]}, "third": {"300 K": [682, 484, 288, 108], "600 K": [760, 562, 364, 172], "900 K": [809, 611, 413, 219]}}, "conductivity_over_relaxation_time_1e18_per_ohm_m_s": {"300 K": [0.011, 0.11, 1.1, 8.8], "600 K": [0.007, 0.07, 0.69, 5.8], "900 K": [0.0046, 0.046, 0.45, 4.0]}, "conductivity_over_relaxation_time_by_axis_1e18_per_ohm_m_s": {"best conducting": {"300 K": [0.018, 0.18, 1.7, 13], "600 K": [0.01, 0.1, 1.0, 8.4], "900 K": [0.0065, 0.065, 0.64, 5.5]}, "second": {"300 K": [0.009, 0.089, 0.88, 7.6], "600 K": [0.006, 0.06, 0.59, 5.0], "900 K": [0.004, 0.04, 0.39, 3.5]}, "third": {"300 K": [0.0066, 0.066, 0.65, 5.7], "600 K": [0.0046, 0.046, 0.45, 3.9], "900 K": [0.0032, 0.032, 0.32, 2.9]}}, "fermi_level_below_the_valence_band_top_eV": {"300 K": [-0.14, -0.08, -0.02, 0.07], "600 K": [-0.35, -0.23, -0.11, 0.03], "900 K": [-0.58, -0.4, -0.22, -0.03]}, "conductivity_mass_in_electron_masses": {"300 K": [2.6, 2.6, 2.6, 3.2], "600 K": [4.0, 4.0, 4.1, 4.9], "900 K": [6.2, 6.2, 6.3, 7.1]}, "seebeck_mass_in_electron_masses": {"300 K": [3.9, 3.9, 3.9, 3.7], "600 K": [3.6, 3.6, 3.5, 3.3], "900 K": [3.4, 3.4, 3.4, 3.2]}, "highest_power_factor_over_relaxation_time_1e10_W_per_m_K2_s": {"300 K": 11, "600 K": 15, "900 K": 16}, "doping_at_that_power_factor_per_cm3": {"300 K": 4e+20, "600 K": 7e+20, "900 K": 1e+21}, "seebeck_coefficient_at_that_power_factor_microvolt_per_K": {"300 K": 164, "600 K": 190, "900 K": 201}, "gap_of_these_bands_eV": 2.78}, "ground_state": {"method": "r²SCAN", "program": "dft", "energy_above_hull_meV_per_atom": 0, "magnetic_order": "none"}, "notes_on_the_results": {"notes": ["The bands have a gap of 2.78 eV, against a gap of 2.81 eV without spin–orbit coupling.", "Within 0.3 eV of their top, the valence bands have maxima at a point near k = (0.26, 0.27, 0.55) (2 valleys), at a point near k = (0.06, 0.47, 0.3) (2 valleys, 0.18 eV lower), at Γ (one valley, 0.18 eV lower), at the zone-boundary point k = (0, 0.5, 0) (one valley, 0.27 eV lower) and further off at other points. Here k is in the reciprocal axes of the conventional cell. Valleys with a barrier of under 15 meV between them count as one.", "The highest power factor is sought among the dopings of 10¹⁷ to 10²¹ per cm³ that give the coefficient the carriers' own sign, and leave the Fermi level within 0.5 eV of the gap. At 900 K it is still rising at one of those limits."]}, "run_times": {"this_property": ["r²SCAN+SOC single point with band energies, 3 runs (17 atoms, 45 k-points): from 32 s (bands at 7 k-points) to 69 s (bands at 160 k-points) on 16 vCPUs (Intel Xeon), summing to 2.5 min.", "BoltzTraP2, band interpolation and Boltzmann transport (17 atoms, 16 bands, 212 irreducible k-points): 5 s on 4 vCPUs (AMD EPYC).", "BoltzTraP2, band interpolation and search for valleys (17 atoms, 16 bands, 212 irreducible k-points): 3 s on 4 vCPUs (AMD EPYC).", "Together these used 41 vCPU-minutes."]}}